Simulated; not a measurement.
{"formula": "La2TiAu3Ge4", "space_group": "P-4m2", "property": "plasma frequency and Fermi velocity", "method": {"name": "r²SCAN", "program": "The DFT code and BoltzTraP2 26.3.1", "known_error": "In our tests on 28 metals, its plasma frequencies missed the measured ones by 13% in the median and were mostly too high, most of all in the magnets Fe and FeSn, at 1.7 and 2.6 times the measured."}, "notes": ["BoltzTraP2 interpolated the bands from 4301 irreducible k-points. The sums over the Fermi surface are at 300 K, without spin–orbit coupling. The plasma frequency is Drude's, unscreened. All electrons are taken to have one mean free path λ, which isn't calculated. Correlations that make electrons heavier are left out.", "These are the figures of the magnetic order that is given, and can change much with that order.", "The remaining notes are on the crystal's structure and ground state.", "r²SCAN can give a metal moments that are too large, or that the real one lacks, and can choose the wrong order."], "caution": "The crystal's structure or ground state is in some doubt; see the notes after the results.", "structure": {"cell": {"a": 4.376, "c": 10.968}, "sites": [["La", "2g", 0, 0.5, 0.2571], ["Ti", "1a", 0, 0, 0], ["Au", "1b", 0.5, 0.5, 0], ["Au", "2g", 0, 0.5, 0.6322], ["Ge", "1c", 0.5, 0.5, 0.5], ["Ge", "1d", 0, 0, 0.5], ["Ge", "2g", 0, 0.5, 0.865]], "relaxed_in": "r²SCAN", "starting_structure": "a calculated one from the Alexandria database"}, "values": {"plasma_frequency_eV": 2.1, "rms_fermi_velocity_1e5_m_per_s": 2.96, "resistivity_times_mean_free_path_1e-16_ohm_m2": 39.8, "lowest_plasma_frequency_eV": 0.97, "highest_plasma_frequency_eV": 2.49, "resistivity_times_mean_free_path_along_best_axis_1e-16_ohm_m2": 29.5, "resistivity_times_mean_free_path_along_worst_axis_1e-16_ohm_m2": 133, "spin_polarisation_of_current_percent": -3}, "ground_state": {"method": "r²SCAN", "program": "dft", "energy_above_hull_meV_per_atom": 80, "magnetic_order": "ferromagnetic", "kind_of_order_is_decided_in_this_method": false}, "notes_on_the_results": {"notes": ["The plasma frequency is 2.49 eV in the ab plane and 0.97 along c, with a root mean square of 2.10.", "The resistivity times λ is 29.5 × 10⁻¹⁶ Ω m² in the ab plane and 133 along c, with a harmonic mean of 39.8.", "The mean plasma frequency is 1.46 eV for the majority spin and 1.51 eV for the minority spin, which add in squares. In these sums the two spins have 0.30 and 0.10 states per eV and atom, with root-mean-square velocities of 2.38 and 4.24 × 10⁵ m/s. With one relaxation time, the current's spin polarisation is 3%, in favour of the minority spin.", "The remaining notes are on the crystal's structure and ground state.", "The magnetic order is undecided, since the lowest states are too close to rank with confidence."]}, "run_times": {"this_property": ["r²SCAN single point with band energies, 19 runs (10 atoms, 512 k-points, spin-polarised): from 31 s (bands at 50 k-points) to 2.0 min (bands at 614 k-points) on 16 vCPUs, summing to 24 min.", "BoltzTraP2, band interpolation and Boltzmann transport, 5 runs (10 atoms, 12 bands): from 11 s (50 irreducible k-points) to 40 s (1,632 irreducible k-points) on 4 vCPUs (AMD EPYC), summing to 93 s.", "BoltzTraP2, band interpolation and Boltzmann transport (10 atoms, 12 bands, 4,301 irreducible k-points): 3.7 min on 32 vCPUs (AMD EPYC).", "Together these used 8.4 vCPU-hours."]}}